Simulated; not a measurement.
{"material": "amorphous Al₆₆Si₂₈Hf₆ oxynitride with 26% N", "family": "amorphous high-κ oxides", "design": {"base": "Al", "second": "Hf", "second_percent": 6, "third": "Si", "third_percent": 28, "fourth": null, "fourth_percent": 0, "nitrogen": 26}, "nominal_atomic_percent": {"Al": 26.64, "Hf": 2.42, "N": 15.51, "O": 44.14, "Si": 11.3}, "method": "The learned potential PET-MAD-S 1.6 cooled 6 melts of about 100 atoms (starting temperature 4000 to 4300 K) at 88 to 95 K/ps, with its pressure corrected to DFT's, to 45% of their starting temperature, and then to 300 K in a few ps. r²SCAN+rVV10 then relaxed each glass's atoms and volume at 0 K. Springs kept the hot anions from pairing. So fast a quench leaves more disorder than a real glass has, and the composition may really crystallise or unmix. VASP then calculated the cells in r²SCAN+rVV10 at one k-point, without spin. A cell counts as relaxed if no force is over 0.15 eV/Å. A learned potential proposes how the ions follow a strain or a field, and directions in which it slides are pinned. That can leave one cell's modulus a fifth too high. The moduli are Voigt's averages, an upper bound. Neighbours are counted within 1.32 times the cation's usual distance to its three nearest anions, and their means are over the cations. The mean bond length averages each kind of bond's median. The formation energy is from the elements' crystals and molecules, whose runs had their own cutoff and k-meshes, with no correction. The electrons' responses are plain r²SCAN's. The spectrum is of independent electrons on a finer mesh, with the empty bands raised by HSE06's shift. Tauc's line is fitted where α is 30,000 to 200,000 per cm, and no gap is given where it ends well below the cells' lowest transitions. The index is at 633 nm, from ε∞ in a finite field, with that spectrum's dispersion.", "check_against_measurements": {"summary": "Against measurements on dense films and bulk glasses of oxides and oxynitrides, this method's mean error, and its root-mean-square error in a change, were: density 1% low and 5% (45 cases); Young's modulus 18% low and 21% (29 cases); index 1% high and 3% (34 cases); dielectric constant κ 3% low and 37% (76 cases); Tauc gap 13% low and 23% (31 cases, and 1 with no value). Over amorphous materials of all sorts, they were 1% high and 2% for 50 bond lengths, and 1% high and 13% for 53 coordination numbers. No formation energy or thermal conductivity was compared.", "properties": {"density": {"bar": "met", "least_change_taken_as_resolved": "12%"}, "Young's modulus": {"bar": "missed, with an error in a change of 21% (23% among films), against a bar of 11% and 64% for predicting no change", "least_change_taken_as_resolved": "26%"}, "refractive index": {"bar": "missed, with an error in a change of 4.1% among films, against a bar of 3.5% and 19% for predicting no change", "least_change_taken_as_resolved": "7%"}, "dielectric constant κ": {"bar": "missed, with an error in a change of 37% (45% among films), against a bar of 15% and 90% for predicting no change", "least_change_taken_as_resolved": "57%"}, "Tauc gap": {"bar": "missed, with an error in a change of 23%, against a bar of 9% and 39% for predicting no change", "least_change_taken_as_resolved": "26%"}, "mean bond length": {"bar": "missed, with an error in a change of 2.7% among films, against a bar of 2% and 22% for predicting no change", "least_change_taken_as_resolved": "4%"}, "mean coordination number": {"bar": "missed, with an error in a change of 13% (15% among films), against a bar of 10% and 69% for predicting no change", "least_change_taken_as_resolved": "17%"}}}, "density_g_per_cm3": {"mean": 3.499, "standard_error": 0.059, "cells": 6}, "youngs_modulus_gpa": {"mean": 163.89, "standard_error": 5.099, "cells": 6}, "refractive_index": {"mean": 1.779, "standard_error": 0.012, "cells": 4}, "static_dielectric_constant": {"mean": 8.686, "standard_error": 0.288, "cells": 4}, "tauc_gap_ev": {"mean": 4.903, "standard_error": 0.146, "cells": 4}, "mean_coordination": {"mean": 4.448, "standard_error": 0.024, "cells": 6}, "mean_bond_length_angstrom": {"mean": 1.823, "standard_error": 0.004, "cells": 6}, "formation_energy_ev_per_atom": {"mean": -2.625, "standard_error": 0.008, "cells": 6}, "reuss_lower_bound_on_youngs_modulus_gpa": 151.304, "neighbours": {"Al": {"N": {"number": 1.258, "median_distance_angstrom": 1.873}, "O": {"number": 3.189, "median_distance_angstrom": 1.821}}, "Hf": {"N": {"number": 1.533, "median_distance_angstrom": 2.188}, "O": {"number": 4.733, "median_distance_angstrom": 2.143}}, "N": {"Al": {"number": 2.151, "median_distance_angstrom": 1.873}, "Hf": {"number": 0.247, "median_distance_angstrom": 2.188}, "Si": {"number": 1.097, "median_distance_angstrom": 1.714}}, "O": {"Al": {"number": 1.928, "median_distance_angstrom": 1.821}, "Hf": {"number": 0.27, "median_distance_angstrom": 2.143}, "Si": {"number": 0.643, "median_distance_angstrom": 1.653}}, "Si": {"N": {"number": 1.522, "median_distance_angstrom": 1.714}, "O": {"number": 2.522, "median_distance_angstrom": 1.653}}}, "spectrum": {"note": "Near and below the gap it includes the defect states that so fast a quench leaves.", "photon_energy_ev": [3.9, 4.4, 4.9, 5.4, 5.9, 6.4, 6.9, 7.4, 7.9], "epsilon_2": [0.001, 0.005, 0.035, 0.105, 0.278, 0.625, 0.827, 1.235, 1.666]}, "notes_on_the_results": {"remarks": ["HSE06's highest filled and lowest empty levels at Γ, which may be a defect's, lie 4.42, 3.90, 4.40, 4.73 eV apart in the cells. It puts the six levels on each side of the gap 1.02 eV further apart, on average, than r²SCAN does.", "Tauc's line is fitted to the cells' mean r²SCAN spectrum of independent electrons, raised by that much, where α is 30,000 to 200,000 cm⁻¹. α first reaches 10,000 cm⁻¹ at 5.25 eV and 100,000 cm⁻¹ at 6.45 eV.", "The cells' own indices are 1.747, 1.783, 1.779, 1.806, and those cells' mean density is 3.475 g/cm³."]}, "run_times": ["melt and quench on the learned potential PET-MAD-S 1.6 (with VASP's single points, to correct its pressure), 6 runs (97 to 104 atoms): 6,421 to 7,418 s each on 4 vCPUs (AMD EPYC).", "r²SCAN+rVV10 relaxation in VASP, 6 runs (97 to 104 atoms): 212 to 471 s each on 16 vCPUs (AMD EPYC, Intel Xeon).", "r²SCAN response to a field in VASP, 4 runs (97 to 104 atoms): 531 to 1,048 s each on 16 vCPUs (AMD EPYC, Intel Xeon).", "r²SCAN+rVV10 force constants in VASP, 4 runs (97 to 104 atoms): 484 to 602 s each on 16 vCPUs (AMD EPYC, Intel Xeon).", "r²SCAN+rVV10 elastic constants in VASP, 6 runs (97 to 104 atoms): 597 to 1,151 s each on 16 vCPUs (AMD EPYC, Intel Xeon).", "HSE06 levels in VASP, 4 runs (97 to 104 atoms): 76 to 159 s each on 16 vCPUs (AMD EPYC, Intel Xeon).", "r²SCAN optical spectrum in VASP, 4 runs (97 to 104 atoms): 345 to 779 s each on 16 vCPUs (AMD EPYC, Intel Xeon).", "r²SCAN response to a field in VASP (again, by damped steps, as the Born charges had missed their sum rule) (99 atoms): 1,623 s on 16 vCPUs (AMD EPYC)."]}